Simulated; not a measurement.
{"formula": "Li2CmMo4PoO16", "space_group": "P-4", "property": "orbital make-up of the electronic states", "method": {"name": "r²SCAN, with Löwdin's projections of the states", "program": "our DFT code", "known_error": "In our tests on 61 crystals, our DFT code and VASP agreed within 0.05 eV on a centre and 1 point on a share nine times in ten, but another choice of orbitals often changes a share by 10 to 60% of itself, and typically moves a centre by 0.1 eV, or by 0.3 for an early metal's d and 0.7 for a metal's p."}, "notes": ["Our DFT code projects the states on free atoms' orbitals, made orthogonal by Löwdin's method, and our own script averages over energy, so counts and shares are approximate.", "A shell's centre is the mean energy of the middle 80% of its filled states, over all its element's atoms, and its marks are the means around their 10% and 90% points. Its count includes its share of the bonds, so a formally empty shell has one too.", "What a shell has below the lowest energy that is counted, as in the 2s bands of N, O and F, is left out, so its count can be short.", "Energies are from the valence-band top, and states are counted down to −12 eV. A shell may have gaps between its marks, so its centre is a mean and needn't be a level. Weight in a distant band can pull a mark far out, and the centre too.", "In reality the 5f states of Cm are much changed by spin–orbit coupling and by correlation, which are left out, so their figures are only a rough guide.", "The shares of the highest filled and the lowest empty state are means over any states that are degenerate with them. Those within 0.3 eV can differ, since a flatter band nearby can outweigh that state.", "The rest of the states lies in shells that aren't named, such as most elements' outer s, or in no orbital, as between the atoms. Most metals' empty p shells aren't projected on, so their neighbours' counts and shares take in part of that weight.", "The d shell of Cm is wide enough to take in part of the neighbours' states, so its weight in the filled states can be too high.", "These states are calculated without spin–orbit coupling, which would split Po 6p, and could mix or swap the make-up of the band edges.", "The remaining notes are on the crystal's structure and ground state.", "Nearly all the compounds of Cm and Po from which the hull is built are copies of like elements' compounds, so a missing competing phase is likelier than usual.", "The ground state's band edges weren't searched for again with spin–orbit coupling, so its gap with that may be too wide. The ground state's two gaps alone don't show whether spin–orbit coupling has inverted the bands.", "Without spin–orbit coupling, the gap in r²SCAN of a compound of Pb, Bi or Po can be far wider than the real one, as it is in PbTe and Bi₂Te₃.", "With spin–orbit coupling a gap in r²SCAN is usually too narrow, unless the bands are inverted, so it needn't be nearer the real one than the gap without.", "r²SCAN can choose the wrong magnetic order, or give one to a crystal that really has none."], "caution": "The crystal's structure or ground state is in some doubt; see the notes after the results.", "values": {"filled_shells": {"Cm 6d": {"electrons_per_atom": 1.1, "centre_eV": -5.96, "lower_mark_eV": -7.5, "upper_mark_eV": -3.7}, "Cm 5f": {"electrons_per_atom": 7.1, "centre_eV": -2.93, "lower_mark_eV": -4.4, "upper_mark_eV": -2.5}, "Mo 4d": {"electrons_per_atom": 3.4, "centre_eV": -6.61, "lower_mark_eV": -7.8, "upper_mark_eV": -4.1}, "Po 6p": {"electrons_per_atom": 1.6, "centre_eV": -7.22, "lower_mark_eV": -8.3, "upper_mark_eV": -2.9}, "O 2p": {"electrons_per_atom": 4.8, "centre_eV": -5.1, "lower_mark_eV": -7.4, "upper_mark_eV": -3.3}}, "shares_within_0.3_eV_of_the_valence_band_top_percent": {"Mo 4d": 55, "O 2p": 27, "Po 6p": 12, "the rest": 6}, "shares_within_0.3_eV_of_the_conduction_band_bottom_percent": {"Mo 4d": 53, "O 2p": 23, "Po 6p": 15, "Cm 6d": 2, "Cm 5f": 1, "the rest": 7}, "shares_of_the_highest_filled_state_percent": {"Mo 4d": 54, "O 2p": 28, "Po 6p": 10, "the rest": 7}, "shares_of_the_lowest_empty_state_percent": {"Mo 4d": 54, "O 2p": 19, "Po 6p": 13, "Cm 6d": 7, "the rest": 6}}, "structure": {"cell": {"a": 5.164, "c": 11.251}, "sites": [["Li", "2g", 0, 0.5, 0.2805], ["Cm", "1a", 0, 0, 0], ["Mo", "1b", 0, 0, 0.5], ["Mo", "1c", 0.5, 0.5, 0], ["Mo", "2g", 0, 0.5, 0.7432], ["Po", "1d", 0.5, 0.5, 0.5], ["O", "4h", 0.1508, 0.2636, 0.8319], ["O", "4h", 0.174, 0.7481, 0.417], ["O", "4h", 0.2474, 0.6657, 0.6587], ["O", "4h", 0.2533, 0.3453, 0.0838]], "relaxed_in": "r²SCAN", "starting_structure": "a guess, made by putting other elements into another crystal's structure, with its cell estimated from like compounds, by learned potentials and a fit to DFT's volumes"}, "ground_state": {"method": "r²SCAN", "program": "our DFT code", "energy_above_hull_meV_per_atom": 41, "magnetic_order": "antiferromagnetic"}, "notes_on_the_results": {"notes": ["The remaining notes are on the crystal's structure and ground state.", "The crystal's relaxation moved far from the starting structure."]}, "run_times": {"this_property": ["Our DFT code, r²SCAN single point with density of states (48 atoms, 54 k-points, 330-point k-mesh for the density of states, spin-polarised): 8.6 min on 16 vCPUs (AMD EPYC)."]}}